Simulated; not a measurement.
{"fragment": "Mo((CH3)3CN)(N(CH3)2)", "formula": "MoC6H15N2", "face": "hexagonal MoSi₂(10-11)", "about": "Part of a network of reactions for the thermal atomic layer deposition of MoSi2 on itself. The slab was cut from the crystal at rev-vdW-DF2's lattice (a = 4.612, c = 6.600 Å), and is 6.8 Å thick, with its lowest 45% of atoms held and Si outermost. In rev-vdW-DF2 it had the lowest surface energy, by only 0.7%, of 24 endings of 6 low-index faces that aren't polar, each in its smallest cell, at chemical potentials midway between those of the film's equilibria with its two neighbouring solids. In rev-vdW-DF2's tests of this slab with Cl, CO and an adatom, a finer k-mesh than the energies' moved an energy of adsorption by up to 0.02 eV (1.5%), a wider cell (where the site was the same) by 0.02 eV (1.3%), and more held layers by 0.03 eV (2.0%), where the percentages are of those energies' mean size. The solid MoSi2 of a cycle's reactions is the usual form, against which this one's static energy is +0.028 eV an atom in rev-vdW-DF2. The film is taken to be this form of the crystal, though it may grow in another, or be amorphous.", "method": "Plane-wave PAW DFT. rev-vdW-DF2 made the structures and vibrations, from starts that learned potentials proposed, and r²SCAN+rVV10, optB88-vdW and RPBE are single points on those structures. optB88-vdW is close kin to rev-vdW-DF2, so their agreement shows little, and RPBE has no dispersion, so it binds large fragments too weakly. A star marks what is adsorbed. Each fragment is alone in its cell on a clean face, where a film that grows is crowded and rough. Energies are electronic, with no zero-point energy unless they say so. The slab is Mo18Si42, with its lowest 27 atoms held, in a cell of 1.07 nm² by 25 Å, with a dipole correction. Its k-mesh is 2×2 shifted for structures and 3×3 for energies, which are extrapolated from a Gaussian smearing of 0.2 eV. Each energy had a search for lower electronic states. rev-vdW-DF2's also tested for a magnet, and the other methods have spin only where it found one. Free molecules and solids were relaxed in rev-vdW-DF2 too, in cells and meshes of their own, and each method has one cutoff for them and the slab. Atoms count as bonded within 1.22 times the sum of their covalent radii plus 0.1 Å, and hollows of different stacking aren't told apart. Wavenumbers are with the slab held still, so by the reduced mass the stretch of a bond to one of its atoms is too low, by up to about half where that atom is much the lighter.", "search": "The learned potential PET-MAD relaxed 112 starts, which were made by docking it at random sites. It then tried 96 changes to the lowest. Another learned potential relaxed 144 more starts. DFT relaxed 5 of the proposed structures.", "known_errors": ["Against 9 binding energies of H, O and small molecules on Ru, Rh and Ir, derived from measurements, the mean absolute error was 0.33 eV (29% of the mean size) in rev-vdW-DF2, 0.49 (43%) in r²SCAN+rVV10, 0.33 (29%) in optB88-vdW and 0.29 (25%) in RPBE. In rev-vdW-DF2, all of them were too strong. RPBE's error is mostly that of NH₃ and two alkanes, which it binds too weakly or not at all. In rev-vdW-DF2, 7 differences between them of over 0.2 eV (0.61 on average) were 25% off, and 100% had the right sign. So rev-vdW-DF2 missed our pass mark (0.2 eV and 25%, with differences under 50% off and 85% right in sign). Trends between faces are barely tested. No measured case had a halogen, a precursor or a large ligand, or was on Mo or a compound.", "In all 26 whole reactions that were checked against tabulated enthalpies (of metal halides, carbonyls and RuO₄), all four methods put the way from the gaseous precursor to the film too far uphill, by a mean 1.6 to 1.9 eV a molecule (47% to 57% of the mean size). Their spread doesn't show this error, and how it's shared among the steps is unknown.", "A random 75 early fragments were searched again, about three times as hard and from another seed. In rev-vdW-DF2 that found a state over 0.1 eV lower (3% of a mean formation energy) in 6 of them, by at most 0.8 eV. The larger ones among them had had about 50 to 65 starts on PET-MAD, where later ones have 112."], "first_starts_that_became_something_else_on_PET-MAD": {"MoH((CH3)3CN)(CH3NCH2)*": 1, "Mo(N(CH3)2)* + (CH3)3CN*": 1}, "formation_energy_eV": {"reaction": "Mo(solid) + 6 CH4(g) + 2 NH3(g) → Mo((CH3)3CN)(N(CH3)2)* + 7.5 H2(g)", "rev-vdW-DF2": 3.52, "r²SCAN+rVV10": 3.81, "optB88-vdW": 3.36, "RPBE": 6.62, "range": "3.26 eV, 75% of their mean size (0.45 eV without RPBE)", "signs": "agree"}, "in_rev-vdW-DF2": {"bonded": "Mo to 2 Mo and 3 Si; N to 1 Mo and 1 Si; N to 1 Si", "bonds_to_the_slab_Å": {"Mo1–Si(s)": [2.39, 2.4, 2.75], "Mo1–Mo(s)": [2.59, 3.4], "N15–Si(s)": [1.81], "N15–Mo(s)": [2.26], "N20–Si(s)": [1.83]}, "own_bonds_Å": {"Mo1–C2": 2.61, "C2–C6": 1.54, "C6–C7": 1.52, "C6–C11": 1.53, "Mo1–N15": 2.12, "C6–N15": 1.52, "Mo1–N20": 2.24, "C16–N20": 1.48, "N20–C21": 1.48}, "bader_charge_e": -1.37, "bader_charges_e": {"Mo1": 0.57, "C2": -0.07, "C6": 0.33, "C7": 0.01, "C11": -0.01, "N15": -1.48, "C16": 0.28, "N20": -1.39, "C21": 0.3}, "work_function_eV": {"clean": 5.07, "with_it": 3.32}, "d_band_centre_of_the_bonded_atoms_when_clean_eV": -0.2, "largest_move_of_a_slab_atom_Å": 0.5, "poses_and_their_eV_above_it_on_the_structures_mesh": [["Mo to 2 Mo and 3 Si; N to 1 Mo and 1 Si; N to 1 Si", 0.0], ["Mo to 1 Mo and 4 Si; N to 1 Si", 0.27], ["Mo to 1 Mo and 5 Si; N to 1 Mo and 1 Si; N to 1 Si", 0.4]], "structure_Å": "Mo1 0.00 0.00 0.83; C2 -0.05 -1.31 3.09; H3 0.71 -0.52 2.85; H4 0.14 -1.53 4.15; H5 -1.08 -0.92 3.02; C6 0.13 -2.56 2.20; C7 1.57 -3.06 2.30; H8 1.80 -3.33 3.34; H9 1.72 -3.94 1.66; H10 2.29 -2.29 1.98; C11 -0.81 -3.65 2.72; H12 -0.71 -4.57 2.13; H13 -0.56 -3.89 3.77; H14 -1.87 -3.34 2.69; N15 -0.24 -2.10 0.80; C16 -1.57 2.18 2.34; H17 -1.56 1.60 3.28; H18 -1.79 3.23 2.59; H19 -2.37 1.80 1.69; N20 -0.26 2.06 1.66; C21 0.79 2.66 2.52; H22 0.89 2.08 3.45; H23 1.76 2.65 1.99; H24 0.53 3.70 2.77; Mo(s) 0.78 1.41 -2.16; Mo(s) 0.77 -1.51 -1.14; Si(s) -1.37 0.31 -1.11; Si(s) -0.23 2.58 -0.09; Si(s) 2.19 0.57 0.06; Si(s) -1.74 -2.79 0.04"}, "run_times": ["a search for a fragment's poses with the learned potential PET-MAD (84 atoms): 1,356 s on 16 vCPUs (Intel Xeon).", "relaxations with a learned potential, and not DFT (84 atoms): 20 s on one shared H100.", "rev-vdW-DF2 relaxation of a slab, 6 runs (60 to 84 atoms): 35 to 804 s each on 16 vCPUs (AMD EPYC, Intel Xeon).", "rev-vdW-DF2 single point on a slab, with a search for lower electronic states, 3 runs (60 to 84 atoms): 21 to 394 s each on 16 vCPUs (AMD EPYC, Intel Xeon).", "r²SCAN+rVV10 single point on a slab, with a search for lower electronic states, 2 runs (60 to 84 atoms): 94 to 137 s each on 16 vCPUs (Intel Xeon).", "optB88-vdW single point on a slab, with a search for lower electronic states, 2 runs (60 to 84 atoms): 38 to 114 s each on 16 vCPUs (Intel Xeon).", "RPBE single point on a slab, with a search for lower electronic states, 2 runs (60 to 84 atoms): 33 to 52 s each on 16 vCPUs (Intel Xeon).", "rev-vdW-DF2 force constants of an adsorbate by finite differences in the DFT code, 4 runs (84 atoms): 415 to 1,181 s each on 16 vCPUs (AMD EPYC, Intel Xeon)."]}